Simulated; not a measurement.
{"film": "amorphous In–Ga–Zn oxide (In:Ga:Zn = 4:2:3)", "defect": "one added H", "method": "Plane-wave PAW DFT in VASP 6.6.1, with the potentials In_d, Ga_d_GW, Zn, O and H, at 450 eV, in a periodic amorphous cell of about 72 metal atoms, made self-consistent at the one k-point (¼, ¼, ¼). Each run begins with a rough one in PBEsol, which in a charged cell gives a BRMIX warning, as it starts from neutral atoms. Every run is a single point at a structure that r²SCAN relaxed in our DFT code, in a cell that a learned potential had quenched. A defect's structure is a minimum from a search about one site. It needn't be the lowest there, nor its charge the stable one. The cell has one defect for about 100 O, and a uniform background cancels any charge. Its O are matched to the perfect film's by the least movement, which also names any vacant site, and a distance from the defect is from the nearest of that site and its H. r²SCAN and LAK are meta-GGAs, and HSE06 is a screened hybrid. A quadrupole coupling, as NMR sees it, is C_Q = eQV_zz/h, where V_zz is the largest principal value in size of the electric field gradient at the nucleus, with the atoms at rest and no spin. η is that tensor's asymmetry, from 0 to 1, and near 1 the sign of C_Q means little. Q is 2.85783 for ²H, −25.58 for ¹⁷O, 772 for ¹¹⁵In, 107 for ⁷¹Ga and 122 for ⁶⁷Zn, in mb (Pyykkö, Mol. Phys. 116, 1328, 2018), the last good to 8%. The cores are frozen, so their polarisation is left out. The atoms described are any H, any hydroxyl's O, the nearest metal to any H on metal and, where electrons are trapped, the nearby metal or pair of metals whose spheres gain most s electrons in r²SCAN. Beside an H, those must also match the metals that hold the electrons in our DFT code. If that leaves no O or no metal, the most changed one is added, which is that within 4 Å whose 1s level the defect moves most, up or down. In, Ga and Zn count as bonded to O within 2.65, 2.35 and 2.5 Å, and to H within 2.45, 2.2 and 2.25, and H to O within 1.3.", "film's_making": "The film is modelled by 6 cubic, periodic and stoichiometric cells of 168 atoms, with no surface and no hydrogen of their own. A learned potential cooled each from a melt, at 10 K/ps from 1,900 to 700 K, at no pressure. 2 more of this film's cells were dropped for beginning to crystallise. r²SCAN relaxed the cells to zero pressure, though a cube keeps a shear stress of about 1 GPa, and aged them: it put a vacancy (neutral, and +2) or a proton at each O, or a hydride beside each metal atom, relaxed, undid that and relaxed again, and kept any form that was over 0.04 eV lower with no O–O or metal–metal bond. A wider search can still find lower ones. A sputtered or ALD film isn't made so, and its structure may differ.", "known_errors": "Against PySCF's r²SCAN with all electrons in 11 small molecules, the gradients at In, Ga and Zn were on average 10 to 12% too small with the usual potentials, and 2 to 4% with semicore ones, which free the next s and p shells. With either they were about 4% too small at O, and 3% too large at H. In four cells of amorphous InGaZnO₄, semicore potentials raised In's by 10%, Ga's by 9% and Zn's by 4%. No value here is corrected for that. In five defects' cells with the usual potentials, a cutoff of 600 eV or four k-points moved an element's in r²SCAN by under 1% on average. No larger cell was tried, and no second code has repeated a film.", "lab_check": "Against seven measured couplings of Zn, Ga and O in crystalline oxides and hydroxides, r²SCAN's median miss was 20%, which misses our bar of 15%, LAK's 20% and HSE06's 18%. r²SCAN's were 20 to 26% too small at three Ga, 43% at the one Zn, and up to 17% too large at three O. With semicore potentials, which we tried afterwards, its median miss was 18%. We found none at In or H, or in a film.", "series": "Quadrupole couplings: added H atoms in amorphous In–Ga–Zn oxide (In:Ga:Zn = 4:2:3)", "cell": {"name": "cell 2, site 78", "atoms_with_no_defect": "In32 Ga16 Zn24 O96", "side_Å": 12.93, "film's_density_g/cm³": 6.04}, "charge": "−1", "hydrogen_is": "a hydroxyl", "atoms_within_4_Å_of_the_defect_or_described_below,_by_their_numbers_in_this_cell,_xyz_in_Å": "H 168: 0.00 0.00 0.00; O 153: 0.26 -0.54 0.77; O 76: 1.69 0.21 -1.32; Zn 63: -1.34 -1.69 0.95; In 20: 1.84 0.77 1.63; O 78: -0.78 2.44 -0.38; In 2: 1.85 -1.75 -0.52; O 136: -1.89 0.19 -2.05; O 77: -2.61 -0.11 1.09; O 131: -0.04 -2.70 -0.91; In 11: 1.07 2.32 -1.48; In 7: -2.65 1.37 -0.48; In 9: -1.59 -1.87 -2.18; O 92: 0.40 2.14 2.49; O 144: 2.28 2.50 0.33; O 138: 3.12 -0.88 1.03; O 101: -2.69 -2.40 -0.39; In 13: 1.60 -0.28 -3.31; O 91: 0.49 1.59 -3.46; In 28: -1.12 3.37 1.48; In 22: 1.60 -1.12 3.73", "about_this_form": ["In r²SCAN this form's highest filled level lies over the conduction edge or within 0.3 eV of it, so in a larger cell the band may take its electrons.", "Its H is bonded as at charge +1, and metals nearby trap the two further electrons. Except in Ga-rich films with no In, such forms nearly always lie over their site's form at +1 in HSE06, even with the Fermi level at the conduction edge.", "The film doesn't go back once this defect is undone, so its changes include a lasting rearrangement."], "nuclei": [{"nucleus": "²H of atom 168", "is": "a hydroxyl's H", "neighbours_(and_how_many_O_each_metal_has)": "nearest O at 0.973 and 2.15 Å; its O has Zn at 1.98 Å (5 O), In at 2.23 Å (5 O), In at 2.38 Å (6 O)", "C_Q_MHz": {"r²SCAN": 0.278, "LAK": 0.279, "HSE06": 0.281}, "η": {"r²SCAN": 0.07, "LAK": 0.07, "HSE06": 0.07}}, {"nucleus": "¹⁷O of atom 153", "is": "a hydroxyl's O", "neighbours_(and_how_many_O_each_metal_has)": "Zn at 1.98 Å (5 O), In at 2.23 Å (5 O), In at 2.38 Å (6 O); H at 0.973 Å", "from_the_defect_Å": 0.97, "in_the_perfect_film": "In at 2.08 Å (6 O), Zn at 2.09 Å (5 O), In at 2.09 Å (5 O), In at 2.35 Å (6 O)", "moved_from_there_Å": 1.09, "in_the_perfect_film_in_r²SCAN": {"C_Q_MHz": 3.98, "η": 0.59}, "C_Q_MHz": {"r²SCAN": -6.06, "LAK": -6.43, "HSE06": -6.01}, "η": {"r²SCAN": 0.94, "LAK": 0.82, "HSE06": 0.95}}, {"nucleus": "¹¹⁵In of atom 22", "is": "a metal with a share of the trapped electrons", "neighbours": "O at 2.06, 2.21 and 2.24 Å; nearest metal In at 2.84 Å", "from_the_defect_Å": 4.22, "in_the_perfect_film": "O at 2.09, 2.10, 2.10, 2.13 and 2.56 Å; nearest metal Zn at 3.15 Å", "moved_from_there_Å": 0.42, "s_electrons_gained_in_r²SCAN": 0.22, "in_the_perfect_film_in_r²SCAN": {"C_Q_MHz": 153, "η": 0.98}, "C_Q_MHz": {"r²SCAN": -382, "LAK": -391, "HSE06": -411}, "η": {"r²SCAN": 0.71, "LAK": 0.69, "HSE06": 0.68}}], "other_atoms_within_4_Å": {"columns": "the atom (and its neighbours), its distance from the defect in Å, C_Q in MHz in the perfect film in r²SCAN, the same here in r²SCAN, LAK and HSE06, and η here in r²SCAN", "rows": ["O 76 (In3, was In4) 2.15 5.32 4.37 3.98 4.70 0.59", "Zn 63 (5 O) 2.36 6.3 -10.7 -10.9 -10.9 0.85", "In 20 (5 O, was 6 O) 2.58 277 173 175 184 0.82", "O 78 (In3, was In4) 2.59 -2.09 4.60 4.21 4.91 0.88", "In 2 (6 O) 2.60 257 246 245 259 0.60", "O 136 (In3) 2.79 5.67 5.48 4.99 5.82 0.22", "O 77 (In3Zn) 2.83 3.42 -4.62 -4.36 -4.87 0.63", "O 131 (In2GaZn) 2.85 -2.17 -3.32 -3.15 -3.48 0.94", "In 11 (6 O) 2.95 -206 64 64 67 0.98", "In 7 (6 O) 3.02 86 -55 -54 57 0.94", "In 9 (5 O) 3.29 -91 96 96 102 0.45", "O 92 (In2Zn2) 3.31 -2.00 -2.59 -2.37 -2.74 0.58", "O 144 (In3Zn) 3.40 4.56 3.10 -2.96 3.30 0.98", "O 138 (In2Ga, was In3Ga) 3.41 -3.80 2.69 2.49 2.77 0.74", "O 101 (In2Zn2) 3.63 2.09 1.70 1.59 1.81 0.92", "In 13 (6 O) 3.68 181 -222 -221 -235 0.95", "O 91 (In4) 3.84 3.30 2.57 2.45 2.66 0.43", "In 28 (6 O) 3.85 -123 -226 -225 -238 0.65"]}, "run_times": ["r²SCAN ground state, with core levels and field gradients, in VASP, 2 runs (168 to 169 atoms): 508 to 711 s each on 16 vCPUs (AMD EPYC, Intel Xeon).", "LAK ground state, with core levels and field gradients, in VASP (169 atoms): 892 s on 16 vCPUs (AMD EPYC).", "HSE06 ground state, with core levels and field gradients, in VASP (169 atoms): 3,863 s on 16 vCPUs (AMD EPYC)."]}